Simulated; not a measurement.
{"formula": "LaCoPdSi2", "space_group": "I-4m2", "property": "magnetocrystalline anisotropy and orbital moments", "method": {"name": "r²SCAN with spin–orbit coupling, in the projected form, by second variation, summed by tetrahedra", "program": "dft", "known_error": "On 20 ferromagnetic metals in our tests, given their measured structures and orders, it had the measured easy direction for 16 and the anisotropy constant within a factor of two for 10, but another order can reverse its sign. r²SCAN has no unique form for spins that can tilt. On 60 random magnets with small cells, in the DFT code but with smearing, older PAW data and coarser k-meshes, the spin–orbit part in its multicollinear form, which we trust less, differed from the projected form's by a median of 21%, and had the other sign for 6. In the projected form, second variation came within 10% of self-consistent runs for 56 of the 58 of those that had both."}, "notes": ["The anisotropy is for 0 K, and includes the dipolar energy. We haven't tested the orbital moments against measurements.", "The remaining notes are on the crystal's structure and ground state.", "r²SCAN puts the magnetic metals Cr, Fe and Co too low in energy beside many of their compounds, so one that has been made can seem unstable, most of all where that element is among its competing phases.", "r²SCAN can give a metal moments that are too large, or that the real one lacks, and can choose the wrong order."], "caution": "The crystal's structure or ground state is in some doubt; see the notes after the results.", "values": {"anisotropy_constant_MJ_per_m3": 0.31, "anisotropy_energy_meV_per_magnetic_atom": 0.17, "easy_axis": "c", "hard_axis": "[110]", "direction_is_clear_of_the_k_point_error": true, "orbital_moments_μB": {"spins along c": {"Co": 0.068}, "spins along [1 −1 0]": {"Co": 0.069}}}, "structure": {"cell": {"a": 4.182, "c": 9.97}, "sites": [["La", "2a", 0, 0, 0], ["Co", "2c", 0, 0.5, 0.25], ["Pd", "2d", 0, 0.5, 0.75], ["Si", "4e", 0, 0, 0.3726]], "relaxed_in": "r²SCAN", "starting_structure": "a calculated one from the Open Quantum Materials Database"}, "ground_state": {"method": "r²SCAN", "program": "dft", "energy_above_hull_meV_per_atom": 15, "magnetic_order": "antiferromagnetic", "kind_of_order_is_decided_in_this_method": false}, "notes_on_the_results": {"notes": ["In the calculated order, spins are opposed in all of the Co–Co pairs at 4.18 Å and in half at 5.80 Å. The real crystal's pattern can be another.", "Spin–orbit coupling is added to the collinear state by second variation. In r²SCAN the spin moments within atomic spheres are Co ±1.54 μB.", "The easiest direction is c. Spins along [1 −1 0] cost 0.171 meV per magnetic atom more, and along [110], the hardest, 0.188. The barrier between the first two is K = 0.314 MJ/m³, to within about 0.014 from the k-points and how they are summed. The order has less symmetry than the crystal, and this is for the domain whose spins are reversed by the shortest step along [1 −1 1] and kept by that along [111].", "In meV per magnetic atom, the energy along [1 −1 0] less that along c is made of +0.154 from spin–orbit coupling in second variation with smearing, +0.015 from removing the smearing and +0.002 from the dipolar fields between the atoms (without a sample's shape). Half the change in each element's spin–orbit energy is La +0.045, Co +0.019, Pd +0.092, Si −0.002. That splits what two elements cause together equally between them, and would add up to the first part if second order were exact.", "Orbital moments are means over a site's atoms, projected on orthogonalised (Löwdin) atomic orbitals, in second variation, and positive where parallel to the atom's spin.", "The dipolar part is summed over the spin density of the run without spin–orbit coupling. It leaves out each atom's field on itself, taking an atom to be all the points that lie nearest to it. With touching spheres as the atoms, it would be +0.001 meV per magnetic atom, in place of +0.002.", "In its projected form, r²SCAN sees the spin density only along the direction that is being tested, so a tilt of the spins away from that direction has no exchange field.", "The finest k-mesh has 2,048 points. The directions' energies are summed on it by tetrahedra, which have no smearing but converge more slowly with the k-mesh. The density, the spin and orbital moments and the elements' shares have a Gaussian smearing of 0.1 eV. The PAW data and the cutoff, of 561 eV, are the defaults of the DFT code.", "The remaining notes are on the crystal's structure and ground state.", "The magnetic order is undecided, since the lowest states are too close to rank with confidence."]}, "run_times": {"this_property": ["r²SCAN single point (10 atoms, 256 k-points, spin-polarised): 20 s on 4 vCPUs (Intel Xeon).", "NumPy and SciPy, dipolar sum over the spin density: 3 s on 4 vCPUs (Intel Xeon).", "r²SCAN single point with force-theorem magnetic anisotropy, continued from the converged state, 2 runs (10 atoms, 256 k-points, spin-polarised): 1.7 min and 5.4 min (2,048-point k-mesh for the non-self-consistent bands) on 4 vCPUs (Intel Xeon).", "Together these used 30 vCPU-minutes."]}}